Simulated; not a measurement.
{"series": "Core levels of the products of the adsorption of compounds of Al on Si(100)-(2×1), with one OH and one H on each dimer, and every OH on the same side of the row", "what_changes": "the ligands", "about": "These values are gathered from the members' own records, and the series may have further members that aren't given here. A pair of members is compared in the methods that have both. The methods disagree on it if two put it in opposite orders, each by more than any stated margin, and it's otherwise too close to tell if one is within that margin. Signs are counted likewise. A percentage is null where the mean size is within the margin. Agreement between methods doesn't show that they're right.", "quantities": [{"quantity": "Al 2p3/2 binding energy from the clean face's vacuum level, in eV", "methods_and_checks": ["Plane-wave PAW DFT in VASP 6.6.1, as the difference of total energies with and without a core hole, corrected on a surface for the hole's periodic images. Each functional takes the same structure, which r²SCAN+rVV10 in our DFT code relaxed, mostly from a learned potential's proposal. Each element's binding energies are tied to one measured line, so the functionals' agreement on their size shows little, and it's their changes between members that test them. The runs have a frozen core, and on our test molecules r²SCAN's 2p shifts of Al, Si, P and S were on average 6 to 7% larger than all-electron PySCF's, by up to 0.6 eV, and some metals' were off by as large a share or more. A small shift whose initial- and final-state parts nearly cancel can be off by a larger one. A member with unlike atoms of an element gives the sort that its note names. Unless the quantity names an element, that atom can be of another element from one member to the next, as the one that binds comes first. Outside metals each face has its own zero, its vacuum level, so a change of binding energy between faces includes that of their potentials, and spectra wouldn't show it as it stands. Members can differ in their site and coverage, and their own records have the known errors."], "members": [{"member": "AlMe3", "note": "2p3/2 of Al in C2H6Al, bonded to 2 C, and to 2 O of the surface; its sort is unchecked against measurements", "r²SCAN": 77.6, "HSE06": 77.54, "PBEsol": 77.47}, {"member": "Al(NMe2)3", "note": "2p3/2 of Al in C6H19AlN3, bonded to 3 N, and to O of the surface; its sort is unchecked against measurements", "r²SCAN": 77.99, "HSE06": 77.94, "PBEsol": 77.83}], "agreement": {"margin": 0.1, "all methods": {"on_each_member's_sign": {"agree": 2, "disagree": 0}, "on_each_pair's_order": {"agree": 1, "disagree": 0}}, "HSE06 against r²SCAN": {"on_each_member's_sign": {"agree": 2, "disagree": 0}, "on_each_pair's_order": {"agree": 1, "disagree": 0}, "mean_difference": -0.055, "mean_absolute_difference_as_percent_of_the_mean_size": 0.1, "mean_absolute_difference_in_changes_between_members_as_percent_of_their_mean_size": 2.6}, "PBEsol against r²SCAN": {"on_each_member's_sign": {"agree": 2, "disagree": 0}, "on_each_pair's_order": {"agree": 1, "disagree": 0}, "mean_difference": -0.145, "mean_absolute_difference_as_percent_of_the_mean_size": 0.2, "mean_absolute_difference_in_changes_between_members_as_percent_of_their_mean_size": 7.7}}}, {"quantity": "shift of the named atom's line from the free molecule's, in eV", "methods_and_checks": ["Plane-wave PAW DFT in VASP 6.6.1, as the difference of total energies with and without a core hole, corrected on a surface for the hole's periodic images. Each functional takes the same structure, which r²SCAN+rVV10 in our DFT code relaxed, mostly from a learned potential's proposal. Each element's binding energies are tied to one measured line, so the functionals' agreement on their size shows little, and it's their changes between members that test them. The runs have a frozen core, and on our test molecules r²SCAN's 2p shifts of Al, Si, P and S were on average 6 to 7% larger than all-electron PySCF's, by up to 0.6 eV, and some metals' were off by as large a share or more. A small shift whose initial- and final-state parts nearly cancel can be off by a larger one. A member with unlike atoms of an element gives the sort that its note names. Unless the quantity names an element, that atom can be of another element from one member to the next, as the one that binds comes first. Outside metals each face has its own zero, its vacuum level, so a change of binding energy between faces includes that of their potentials, and spectra wouldn't show it as it stands. Members can differ in their site and coverage, and their own records have the known errors."], "members": [{"member": "AlMe3", "note": "2p3/2 of Al in C2H6Al, bonded to 2 C, and to 2 O of the surface; counted from free AlMe3's Al bonded to 3 C; its sort is unchecked against measurements", "r²SCAN": -1.74, "HSE06": -1.76, "PBEsol": -1.85}, {"member": "Al(NMe2)3", "note": "2p3/2 of Al in C6H19AlN3, bonded to 3 N, and to O of the surface; counted from free Al(NMe2)3's Al bonded to 3 N; its sort is unchecked against measurements", "r²SCAN": -0.68, "HSE06": -0.74, "PBEsol": -0.73}], "agreement": {"margin": 0.1, "all methods": {"on_each_member's_sign": {"agree": 2, "disagree": 0}, "on_each_pair's_order": {"agree": 1, "disagree": 0}}, "HSE06 against r²SCAN": {"on_each_member's_sign": {"agree": 2, "disagree": 0}, "on_each_pair's_order": {"agree": 1, "disagree": 0}, "mean_difference": -0.04, "mean_absolute_difference_as_percent_of_the_mean_size": 3.3, "mean_absolute_difference_in_changes_between_members_as_percent_of_their_mean_size": 3.8}, "PBEsol against r²SCAN": {"on_each_member's_sign": {"agree": 2, "disagree": 0}, "on_each_pair's_order": {"agree": 1, "disagree": 0}, "mean_difference": -0.08, "mean_absolute_difference_as_percent_of_the_mean_size": 6.6, "mean_absolute_difference_in_changes_between_members_as_percent_of_their_mean_size": 5.7}}}, {"quantity": "C 1s binding energy from the clean face's vacuum level, in eV", "methods_and_checks": ["Plane-wave PAW DFT in VASP 6.6.1, as the difference of total energies with and without a core hole, corrected on a surface for the hole's periodic images. Each functional takes the same structure, which r²SCAN+rVV10 in our DFT code relaxed, mostly from a learned potential's proposal. Each element's binding energies are tied to one measured line, so the functionals' agreement on their size shows little, and it's their changes between members that test them. The runs have a frozen core, and on our test molecules r²SCAN's 2p shifts of Al, Si, P and S were on average 6 to 7% larger than all-electron PySCF's, by up to 0.6 eV, and some metals' were off by as large a share or more. A small shift whose initial- and final-state parts nearly cancel can be off by a larger one. A member with unlike atoms of an element gives the sort that its note names. Unless the quantity names an element, that atom can be of another element from one member to the next, as the one that binds comes first. Outside metals each face has its own zero, its vacuum level, so a change of binding energy between faces includes that of their potentials, and spectra wouldn't show it as it stands. Members can differ in their site and coverage, and their own records have the known errors."], "members": [{"member": "AlMe3", "note": "1s of C in CH3, bonded to 3 H, and to Si of the surface; its sort is unchecked against measurements", "r²SCAN": 288.35, "HSE06": 288.39, "PBEsol": 288.37}, {"member": "Al(NMe2)3", "note": "1s of C in C6H19AlN3, bonded to 3 H and N; the mean of 4 at 290.24 and 2 at 291.16 in r²SCAN; its sort is unchecked against measurements", "r²SCAN": 290.55, "HSE06": 290.57, "PBEsol": 290.49}], "agreement": {"margin": 0.1, "all methods": {"on_each_member's_sign": {"agree": 2, "disagree": 0}, "on_each_pair's_order": {"agree": 1, "disagree": 0}}, "HSE06 against r²SCAN": {"on_each_member's_sign": {"agree": 2, "disagree": 0}, "on_each_pair's_order": {"agree": 1, "disagree": 0}, "mean_difference": 0.03, "mean_absolute_difference_as_percent_of_the_mean_size": 0.0, "mean_absolute_difference_in_changes_between_members_as_percent_of_their_mean_size": 0.9}, "PBEsol against r²SCAN": {"on_each_member's_sign": {"agree": 2, "disagree": 0}, "on_each_pair's_order": {"agree": 1, "disagree": 0}, "mean_difference": -0.02, "mean_absolute_difference_as_percent_of_the_mean_size": 0.0, "mean_absolute_difference_in_changes_between_members_as_percent_of_their_mean_size": 3.6}}}]}